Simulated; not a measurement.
{"formula": "Sc3Se2S", "space_group": "Immm", "property": "plasma frequency and Fermi velocity", "method": {"name": "r²SCAN", "program": "The DFT code and BoltzTraP2 26.3.1", "known_error": "In our tests on 28 metals, its plasma frequencies missed the measured ones by 13% in the median and were mostly too high, most of all in the magnets Fe and FeSn, at 1.7 and 2.6 times the measured."}, "notes": ["BoltzTraP2 interpolated the bands from 290 irreducible k-points. The sums over the Fermi surface are at 300 K, without spin–orbit coupling. The plasma frequency is Drude's, unscreened. All electrons are taken to have one mean free path λ, which isn't calculated. Correlations that make electrons heavier are left out."], "structure": {"cell": {"a": 3.806, "b": 5.341, "c": 11.526}, "sites": [["Sc", "2a", 0, 0, 0], ["Sc", "4i", 0, 0, 0.3548], ["Se", "4j", 0.5, 0, 0.1719], ["S", "2d", 0.5, 0, 0.5]], "relaxed_in": "r²SCAN", "starting_structure": "a calculated one from the Alexandria database"}, "values": {"plasma_frequency_eV": 4.4, "rms_fermi_velocity_1e5_m_per_s": 5.38, "resistivity_times_mean_free_path_1e-16_ohm_m2": 14.7, "lowest_plasma_frequency_eV": 2.33, "highest_plasma_frequency_eV": 5.79, "resistivity_times_mean_free_path_along_best_axis_1e-16_ohm_m2": 8.86, "resistivity_times_mean_free_path_along_worst_axis_1e-16_ohm_m2": 41.8}, "ground_state": {"method": "r²SCAN", "program": "dft", "energy_above_hull_meV_per_atom": 47, "magnetic_order": "none"}, "notes_on_the_results": {"notes": ["The plasma frequency is 5.79 eV along b, 4.37 along a and 2.33 along c, with a root mean square of 4.40.", "The resistivity times λ is 8.86 × 10⁻¹⁶ Ω m² along b, 14.8 along a and 41.8 along c, with a harmonic mean of 14.7."]}, "run_times": {"this_property": ["r²SCAN single point with band energies (6 atoms, 432 k-points, bands at 110 k-points): 12 s on 4 vCPUs (AMD EPYC).", "r²SCAN single point with band energies, 2 runs (6 atoms, 432 k-points): 7 s (bands at 320 k-points) and 9 s (bands at 290 k-points) on 16 vCPUs (AMD EPYC).", "BoltzTraP2, band interpolation and Boltzmann transport, 2 runs (6 atoms, 6 bands): 4 s (110 irreducible k-points) and 4 s (290 irreducible k-points) on 4 vCPUs (Intel Xeon).", "Together these used 5.6 vCPU-minutes."]}}